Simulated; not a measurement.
{"series": "Loss of a proton from Bi(III) with 1 × L, at a net charge of +1", "what_changes": "the ligand L", "about": "These values are gathered from the members' own records, and the series may have further members that aren't given here. A pair of members is compared in the methods that have both. The methods disagree on it if two put it in opposite orders, each by more than any stated margin, and it's otherwise too close to tell if one is within that margin. Signs are counted likewise. A percentage is null where the mean size is within the margin. Agreement between methods doesn't show that they're right.", "quantities": [{"quantity": "pKa, with 12 outer waters", "methods_and_checks": ["Single points in def2-TZVPD and SMD water, with any CCSD(T) in a local approximation (DLPNO) and near its basis limit, on B3LYP-D4's structures and vibrations of the lowest forms that a learned potential proposed, at 25 °C. Any CCSD(T) has ωB97M-V's outer waters. All methods share their arrangements, which scatter by about 6 kJ/mol a solute, so small differences between members may be chance. Against 183 pKa values of complexes and oxoacids that were measured, or follow from measured constants, ωB97M-V's values with 12 outer waters were 1.6 powers of ten off on average (26% of their mean size), with a mean error of −0.3. The other methods' average misses were: PBE0-D3(BJ) 2.2, r²SCAN-D4 2.6, CCSD(T) 2.1 (on 81). Between like-charged cases that differ only in the ion or the ligand, the 1548 changes were off by 55% of their measured mean size, and 90% of the 1221 of a power of ten or more had the right sign. Within one oxidation state, the 563 changes were off by 80% of their measured mean size, and 85% of the 362 of a power of ten or more had the right sign. The check of ωB97M-V, whose marks were 2 powers of ten, 50% and 85%, was missed. "], "members": [{"member": "1-hydroxyethane-1,1-diphosphonate", "note": "[Bi(C₂H₆O₇P₂)(H₂O)₆]⁺ ⇌ [Bi(C₂H₅O₇P₂)(H₂O)₄] + 2 H₂O + H⁺.", "ωB97M-V": 2.3, "PBE0-D3(BJ)": -1.8, "r²SCAN-D4": -0.4}, {"member": "L-tartrate", "note": "[Bi(C₄H₄O₆)(H₂O)₅]⁺ ⇌ [Bi(C₄H₃O₆)(H₂O)₃] + 2 H₂O + H⁺.", "ωB97M-V": 2.3, "PBE0-D3(BJ)": -0.7, "r²SCAN-D4": 0.4}, {"member": "catecholate", "note": "[Bi(C₆H₄O₂)(H₂O)₃]⁺ ⇌ [Bi(C₆H₄O₂)(OH)(H₂O)₂] + H⁺.", "ωB97M-V": 3.6, "PBE0-D3(BJ)": 2.7, "r²SCAN-D4": 2.2, "CCSD(T)": 3.3}, {"member": "citrate", "note": "[Bi(C₆H₆O₇)(H₂O)₅]⁺ ⇌ [Bi(C₆H₅O₇)(H₂O)₄] + H₂O + H⁺.", "ωB97M-V": 0.5, "PBE0-D3(BJ)": -1.8, "r²SCAN-D4": -1.3}, {"member": "oxalate", "note": "[Bi(C₂O₄)(H₂O)₆]⁺ ⇌ [Bi(C₂O₄)(OH)(H₂O)₃] + 2 H₂O + H⁺.", "ωB97M-V": 6.3, "PBE0-D3(BJ)": 4.4, "r²SCAN-D4": 5.1, "CCSD(T)": 5.2}, {"member": "sulfate", "note": "[Bi(SO₄)(H₂O)₆]⁺ + H₂O ⇌ [Bi(SO₄)(OH)(H₂O)₆] + H⁺.", "ωB97M-V": 2.2, "PBE0-D3(BJ)": 2.8, "r²SCAN-D4": 0.8}], "agreement": {"margin": 0.5, "all methods": {"on_each_member's_sign": {"agree": 3, "disagree": 2, "too_close_to_tell": 1}, "on_each_pair's_order": {"agree": 10, "disagree": 0, "too_close_to_tell": 5}}, "PBE0-D3(BJ) against ωB97M-V": {"on_each_member's_sign": {"agree": 3, "disagree": 2, "too_close_to_tell": 1}, "on_each_pair's_order": {"agree": 10, "disagree": 0, "too_close_to_tell": 5}, "mean_difference": -1.93, "mean_absolute_difference_as_percent_of_the_mean_size": 74.4, "mean_absolute_difference_in_changes_between_members_as_percent_of_their_mean_size": 91.0}, "r²SCAN-D4 against ωB97M-V": {"on_each_member's_sign": {"agree": 3, "disagree": 0, "too_close_to_tell": 3}, "on_each_pair's_order": {"agree": 12, "disagree": 0, "too_close_to_tell": 3}, "mean_difference": -1.73, "mean_absolute_difference_as_percent_of_the_mean_size": 60.5, "mean_absolute_difference_in_changes_between_members_as_percent_of_their_mean_size": 28.3}, "CCSD(T) against ωB97M-V": {"on_each_member's_sign": {"agree": 2, "disagree": 0}, "on_each_pair's_order": {"agree": 1, "disagree": 0}, "mean_difference": -0.7, "mean_absolute_difference_as_percent_of_the_mean_size": 14.1, "mean_absolute_difference_in_changes_between_members_as_percent_of_their_mean_size": 29.6}}}, {"quantity": "pKa, with no outer waters", "methods_and_checks": ["Single points in def2-TZVPD and SMD water, with any CCSD(T) in a local approximation (DLPNO) and near its basis limit, on B3LYP-D4's structures and vibrations of the lowest forms that a learned potential proposed, at 25 °C. Each species' form was chosen by ωB97M-V, allowing for outer waters, and so needn't be its lowest without them, or in another method. Against 184 pKa values of complexes and oxoacids that were measured, or follow from measured constants, ωB97M-V's values with no outer waters were 3.7 powers of ten off on average (61% of their mean size), with a mean error of −1.6. The other methods' average misses were: PBE0-D3(BJ) 3.7, r²SCAN-D4 3.6, LC-ωPBE-D3(BJ) 3.8, CCSD(T) 4.3 (on 98). Between like-charged cases that differ only in the ion or the ligand, the 1583 changes were off by 91% of their measured mean size, and 87% of the 1256 of a power of ten or more had the right sign. Within one oxidation state, the 564 changes were off by 118% of their measured mean size, and 85% of the 363 of a power of ten or more had the right sign. The check of ωB97M-V, whose marks were 2 powers of ten, 50% and 85%, was missed. "], "members": [{"member": "1-hydroxyethane-1,1-diphosphonate", "note": "[Bi(C₂H₆O₇P₂)(H₂O)₆]⁺ ⇌ [Bi(C₂H₅O₇P₂)(H₂O)₄] + 2 H₂O + H⁺.", "ωB97M-V": -2.1, "PBE0-D3(BJ)": 0.4, "r²SCAN-D4": 0.0, "LC-ωPBE-D3(BJ)": -0.2}, {"member": "L-tartrate", "note": "[Bi(C₄H₄O₆)(H₂O)₅]⁺ ⇌ [Bi(C₄H₃O₆)(H₂O)₃] + 2 H₂O + H⁺.", "ωB97M-V": -2.6, "PBE0-D3(BJ)": -0.4, "r²SCAN-D4": -0.3, "LC-ωPBE-D3(BJ)": -1.2}, {"member": "catecholate", "note": "[Bi(C₆H₄O₂)(H₂O)₃]⁺ ⇌ [Bi(C₆H₄O₂)(OH)(H₂O)₂] + H⁺.", "ωB97M-V": 1.2, "PBE0-D3(BJ)": 3.8, "r²SCAN-D4": 2.2, "LC-ωPBE-D3(BJ)": 4.0, "CCSD(T)": 2.6}, {"member": "citrate", "note": "[Bi(C₆H₆O₇)(H₂O)₅]⁺ ⇌ [Bi(C₆H₅O₇)(H₂O)₄] + H₂O + H⁺.", "ωB97M-V": -4.3, "PBE0-D3(BJ)": -2.4, "r²SCAN-D4": -3.0, "LC-ωPBE-D3(BJ)": -2.9}, {"member": "oxalate", "note": "[Bi(C₂O₄)(H₂O)₆]⁺ ⇌ [Bi(C₂O₄)(OH)(H₂O)₃] + 2 H₂O + H⁺.", "ωB97M-V": -2.2, "PBE0-D3(BJ)": 0.3, "r²SCAN-D4": 0.0, "LC-ωPBE-D3(BJ)": -0.5, "CCSD(T)": -1.6}, {"member": "sulfate", "note": "[Bi(SO₄)(H₂O)₆]⁺ ⇌ [Bi(SO₄)(OH)(H₂O)₅] + H⁺.", "ωB97M-V": -0.1, "PBE0-D3(BJ)": 3.2, "r²SCAN-D4": 1.8, "LC-ωPBE-D3(BJ)": 2.8, "CCSD(T)": 1.5}], "agreement": {"margin": 0.5, "all methods": {"on_each_member's_sign": {"agree": 2, "disagree": 0, "too_close_to_tell": 4}, "on_each_pair's_order": {"agree": 11, "disagree": 0, "too_close_to_tell": 4}}, "PBE0-D3(BJ) against ωB97M-V": {"on_each_member's_sign": {"agree": 2, "disagree": 0, "too_close_to_tell": 4}, "on_each_pair's_order": {"agree": 12, "disagree": 0, "too_close_to_tell": 3}, "mean_difference": 2.5, "mean_absolute_difference_as_percent_of_the_mean_size": 120.0, "mean_absolute_difference_in_changes_between_members_as_percent_of_their_mean_size": 23.4}, "r²SCAN-D4 against ωB97M-V": {"on_each_member's_sign": {"agree": 2, "disagree": 0, "too_close_to_tell": 4}, "on_each_pair's_order": {"agree": 11, "disagree": 0, "too_close_to_tell": 4}, "mean_difference": 1.8, "mean_absolute_difference_as_percent_of_the_mean_size": 86.4, "mean_absolute_difference_in_changes_between_members_as_percent_of_their_mean_size": 26.8}, "LC-ωPBE-D3(BJ) against ωB97M-V": {"on_each_member's_sign": {"agree": 3, "disagree": 0, "too_close_to_tell": 3}, "on_each_pair's_order": {"agree": 12, "disagree": 0, "too_close_to_tell": 3}, "mean_difference": 2.02, "mean_absolute_difference_as_percent_of_the_mean_size": 96.8, "mean_absolute_difference_in_changes_between_members_as_percent_of_their_mean_size": 33.9}, "CCSD(T) against ωB97M-V": {"on_each_member's_sign": {"agree": 2, "disagree": 0, "too_close_to_tell": 1}, "on_each_pair's_order": {"agree": 3, "disagree": 0}, "mean_difference": 1.2, "mean_absolute_difference_as_percent_of_the_mean_size": 102.9, "mean_absolute_difference_in_changes_between_members_as_percent_of_their_mean_size": 29.4}}}]}